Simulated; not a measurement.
{"formula": "ZnNiTiO(PO4)2", "space_group": "Pnma", "property": "magnetic ground state among collinear orders", "method": {"name": "r²SCAN+U (U = 2.4 eV on Ni and 1.4 eV on Ti)", "program": "dft", "known_error": "On oxides and halides with a U in our tests, it told rightly whether a magnet has a net moment or is an antiferromagnet in 158 of 184, missed measured ordered moments by 0.3 μB on average, and gave an order to 10 of 11 that really have none. Its competing phases and elements may have used any of our builds. Put on one zero, their energies agreed within 0.13 meV per atom in nine of ten, but about one magnetic run in fifty ended in another state."}, "notes": ["The moments are spins alone, and a site's is that within a sphere whose radius is about 0.4 of its atom's shortest bond.", "A label such as O2 counts that element's sites, in the structure's order.", "In our tests on oxides of divalent Mn or Ni, the gap in r²SCAN with a U was mostly too narrow, by up to 1.8 eV."], "caution": "Some of these results are doubtful; see the notes after them.", "structure": {"cell": {"a": 14.122, "b": 6.168, "c": 7.504}, "sites": [["Zn", "4c", 0.2094, 0.25, 0.1738], ["Ni", "4a", 0, 0, 0], ["Ti", "4c", 0.112, 0.25, 0.6604], ["P", "4c", 0.3023, 0.25, 0.5924], ["P", "4c", 0.4315, 0.25, 0.1443], ["O", "4c", 0.0092, 0.25, 0.4943], ["O", "4c", 0.046, 0.25, 0.8529], ["O", "4c", 0.2329, 0.25, 0.432], ["O", "4c", 0.2392, 0.25, 0.7603], ["O", "4c", 0.4768, 0.25, 0.3292], ["O", "8d", 0.1367, 0.5583, 0.6227], ["O", "8d", 0.1401, 0.535, 0.0974]], "relaxed_in": "r²SCAN+U (U = 2.4 eV on Ni and 1.4 eV on Ti)", "starting_structure": "a calculated one from the Alexandria database"}, "values": {"magnetic_order": "ferromagnetic", "kind_of_order_is_decided_in_this_method": false, "net_moment_μB_per_formula_unit": 2.0, "magnetisation_T": 0.14, "site_moments_μB": {"Ni": 1.71, "O2": 0.04, "O5": 0.05}, "list_of_orders": [{"order": "parallel spins", "energy_meV_per_magnetic_atom": 0}, {"order": "spins opposed in none of the Ni–Ni pairs at 3.08 Å, none at 7.50 Å and half at 8.00 Å", "energy_meV_per_magnetic_atom": 0.0}, {"order": "spins opposed in none of the Ni–Ni pairs at 3.08 Å, all at 7.50 Å and half at 8.00 Å", "energy_meV_per_magnetic_atom": 0.0}, {"order": "spins opposed in none of the Ni–Ni pairs at 3.08 Å, none at 7.50 Å and all at 8.00 Å", "energy_meV_per_magnetic_atom": 0.0}, {"order": "spins opposed in all of the Ni–Ni pairs at 3.08 Å, all at 7.50 Å and half at 8.00 Å", "energy_meV_per_magnetic_atom": 4.8}]}, "ground_state": {"method": "r²SCAN+U", "program": "dft", "energy_above_hull_meV_per_atom": 44}, "notes_on_the_results": {"notes": ["By their coarse meshes of k-points, the list's energies can be several meV off.", "The magnetic order is undecided, since the lowest states are too close to rank with confidence. One of them has opposed spins and no net moment, and the values are for another.", "This is the lowest state found from 14 collinear starts. The list's distances and energies, per Ni, are from rougher runs with fewer k-points, on the structure relaxed from parallel spins. With the full k-points, and relaxed only where that promised a gain, the best other state (spins opposed in none of the pairs at 3.08 Å, none at 7.50 Å and all at 8.00 Å) lies within 0.1 meV per Ni of it. An order that turns over less often, as with two layers up and two down, or unevenly, as with one spin in four, lies closer to parallel spins, at 0.0 meV per Ni with the full k-points, but isn't counted as the best other state. In the rougher runs, an opposed order at +2.3 meV per Ni has a gap in r²SCAN+U that is 0.15 eV wider than parallel spins'. The list leaves out further states, from +2.2 up."]}}